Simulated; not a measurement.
{"formula": "La2Rh4ZnSb3", "space_group": "P-4m2", "property": "Bader charges", "method": {"name": "r²SCAN, with Bader's analysis of the density", "program": "our DFT code", "known_error": "In our tests on over 100 crystals, our DFT code's and VASP's mean charges of an element differed by 0.01 e in the median, and by about 0.3 e at most, in perchlorates, where our DFT code's match a calculation with all the electrons."}, "notes": ["Sites are numbered by element in the order of the structure's list, and are given only where an element's atoms differ by 0.05 e or more.", "A Bader charge is not an oxidation state: in a salt it's usually smaller, and in an alloy it also counts how the atoms share the space.", "Our own script averages the atoms' charges, and gives any maximum of the density on a bond between two like atoms of a non-metal or metalloid to those atoms.", "Electrons between the atoms, as in an electride, count as an atom's unless the density has a maximum there.", "The values leave out spin–orbit coupling.", "The remaining notes are on the crystal's structure and ground state.", "The magnetic orders were compared without spin–orbit coupling, which is strong on Rh, and can change which is lowest."], "caution": "The crystal's structure or ground state is in some doubt; see the notes after the results.", "values": {"mean_charges_e": {"La": 1.6, "Rh": -0.84, "Zn": 0.23, "Sb": -0.02}, "charges_of_unlike_sites_e": {"Rh1": -0.64, "Rh2": -0.66, "Rh3": -1.03}, "mean_basin_volumes_Å3": {"La": 22.1, "Rh": 21.1, "Zn": 14.5, "Sb": 22.1}}, "structure": {"cell": {"a": 4.453, "c": 10.568}, "sites": [["La", "2g", 0, 0.5, 0.2553], ["Rh", "1a", 0, 0, 0], ["Rh", "1b", 0.5, 0.5, 0], ["Rh", "2g", 0, 0.5, 0.6225], ["Zn", "1c", 0.5, 0.5, 0.5], ["Sb", "1d", 0, 0, 0.5], ["Sb", "2g", 0, 0.5, 0.866]], "relaxed_in": "r²SCAN", "starting_structure": "a calculated one from the Alexandria database"}, "ground_state": {"method": "r²SCAN", "program": "our DFT code", "energy_above_hull_meV_per_atom": 0, "magnetic_order": "antiferromagnetic", "kind_of_order_is_decided_in_this_method": false}, "notes_on_the_results": {"notes": ["The remaining notes are on the crystal's structure and ground state.", "The magnetic order is undecided, since the lowest states are too close to rank with confidence. DFT often gives a metal weak moments that the real one lacks, so this one's may not be real."]}, "run_times": {"this_property": ["Our DFT code, r²SCAN single point with Bader charges (20 atoms, 256 k-points, spin-polarised): 1.7 min on 16 vCPUs (AMD EPYC)."]}}